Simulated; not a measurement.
{"formula": "ZrVO4", "space_group": "C2/m", "property": "magnetic ground state among collinear orders", "method": {"name": "r²SCAN+U (U = 1 eV on V)", "program": "dft", "known_error": "On oxides and halides with a U in our tests, it told rightly whether a magnet has a net moment or is an antiferromagnet in 158 of 184, missed measured ordered moments by 0.3 μB on average, and gave an order to 10 of 11 that really have none. Its competing phases and elements may have used one too. Put on one zero, their energies agreed within 0.13 meV per atom in nine of ten, but about one magnetic run in fifty ended in another state."}, "notes": ["The moments are spins alone, and a site's is that within a sphere whose radius is about 0.4 of its atom's shortest bond.", "A label such as O2 counts that element's sites, in the structure's order.", "A U can give moments to a compound with one d electron that really has none, as it does the metal SrVO₃, and VO₂, whose ions really pair."], "caution": "Some of these results are doubtful; see the notes after them.", "structure": {"cell": {"a": 12.787, "b": 3.865, "c": 6.688, "beta": 107.46}, "sites": [["Zr", "4i", 0.1047, 0, 0.2123], ["V", "4i", 0.1951, 0, 0.7961], ["O", "4i", 0.0608, 0, 0.8799], ["O", "4i", 0.1284, 0, 0.5388], ["O", "4i", 0.2654, 0, 0.1387], ["O", "4i", 0.3448, 0, 0.7664]], "relaxed_in": "r²SCAN+U (U = 1 eV on V)", "starting_structure": "a calculated one from the Alexandria database"}, "values": {"magnetic_order": "antiferromagnetic", "kind_of_order_is_decided_in_this_method": false, "net_moment_μB_per_formula_unit": 0.0, "site_moments_μB": {"V": [0.74, -0.74], "O2": [0.08, -0.08]}, "list_of_orders": [{"order": "the ground state's order (spins opposed in none of the V–V pairs at 3.29 Å, none at 3.87 Å, none at 4.97 Å and all at 5.36 Å)", "energy_meV_per_magnetic_atom": -0.4}, {"order": "parallel spins", "energy_meV_per_magnetic_atom": 0}, {"order": "spins opposed in none of the V–V pairs at 3.29 Å, none at 3.87 Å, all at 4.97 Å and none at 5.36 Å", "energy_meV_per_magnetic_atom": 0.1}, {"order": "spins opposed in all of the V–V pairs at 3.29 Å, none at 3.87 Å, none at 4.97 Å and none at 5.36 Å", "energy_meV_per_magnetic_atom": 0.2}, {"order": "spins opposed in half of the V–V pairs at 3.29 Å, all at 3.87 Å, half at 4.97 Å and none at 5.36 Å", "energy_meV_per_magnetic_atom": 3.1}]}, "ground_state": {"method": "r²SCAN+U", "program": "dft", "energy_above_hull_meV_per_atom": 53}, "notes_on_the_results": {"notes": ["By their coarse meshes of k-points, the list's energies can be several meV off.", "Another structure of this formula, one from Alexandria in space group P2/c, lies 51 meV per atom below the crystal.", "The magnetic order is undecided, since the lowest states are too close to rank with confidence. One of them has a net moment of 1.0 μB per formula unit, and the values are for another. Spins are parallel out to 4.97 Å, and opposed in all of the V–V pairs at 5.36 Å and in all at 6.36 Å. The spins form (100) layers 1.3 to 4.8 Å apart, two up and two down. The pairs that O bridges at over 140° are V–O–V at 3.87 Å (148°), all parallel.", "This is the lowest state found from 14 collinear starts. The list's distances and energies, per V, are from rougher runs with fewer k-points, on the structure relaxed from parallel spins. With the full k-points, and relaxed only where that promised a gain, this state lies 0.4 meV per V below parallel spins. Relaxing this order promised next to no gain, so its structure is the one to which the parallel start relaxed. The gap depends on the order: in r²SCAN+U and on the same k-points, another state, with a net moment of 1.0 μB per formula unit, has a gap that is 0.08 eV narrower. In the rougher runs, an opposed order at +1.6 meV per V has a gap in r²SCAN+U that is 0.18 eV wider than parallel spins'. The list leaves out further states, from +0.4 up.", "The electrons with a U may settle in several states, and this is the lowest that a search found in this cell."]}}